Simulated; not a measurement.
{"formula": "Sr6PtZn", "space_group": "P-31c", "property": "Bader charges", "method": {"name": "r²SCAN, with Bader's analysis of the density", "program": "our DFT code", "known_error": "In our tests on over 100 crystals, our DFT code's and VASP's mean charges of an element differed by 0.01 e in the median, and by about 0.3 e at most, in perchlorates, where our DFT code's match a calculation with all the electrons."}, "notes": ["A Bader charge is not an oxidation state: in a salt it's usually smaller, and in an alloy it also counts how the atoms share the space.", "Our own script averages the atoms' charges, and gives any maximum of the density on a bond between two like atoms of a non-metal or metalloid to those atoms.", "Electrons between the atoms, as in an electride, count as an atom's unless the density has a maximum there.", "The values leave out spin–orbit coupling."], "structure": {"cell": {"a": 7.595, "c": 14.477}, "sites": [["Sr", "12i", 0.0031, 0.3226, 0.6206], ["Pt", "2b", 0, 0, 0], ["Zn", "2c", "1/3", "2/3", 0.25]], "relaxed_in": "r²SCAN", "starting_structure": "a calculated one from the Alexandria database"}, "values": {"mean_charges_e": {"Sr": 0.89, "Pt": -2.81, "Zn": -2.5}, "mean_basin_volumes_Å3": {"Sr": 37.5, "Pt": 63.9, "Zn": 72.6}}, "ground_state": {"method": "r²SCAN", "program": "our DFT code", "energy_above_hull_meV_per_atom": 42, "magnetic_order": "none"}, "run_times": {"this_property": ["Our DFT code, r²SCAN single point with Bader charges (16 atoms, 196 k-points): 12 s on 16 vCPUs (AMD EPYC)."]}}